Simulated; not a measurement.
{"series": "Al(MeCp)* (MeCp is methylcyclopentadienyl, C6H7), on the clean faces of conductors", "what_changes": "the face", "about": "These values are gathered from the members' own records, and the series may have further members that aren't given here. A pair of members is compared in the methods that have both. The methods disagree on it if two put it in opposite orders, each by more than any stated margin, and it's otherwise too close to tell if one is within that margin. Signs are counted likewise. A percentage is null where the mean size is within the margin. Agreement between methods doesn't show that they're right.", "quantities": [{"quantity": "the energy of Al(MeCp)(g) → Al(MeCp)*, in eV", "methods_and_checks": ["Plane-wave PAW DFT. rev-vdW-DF2 made the structures and vibrations, from starts that learned potentials proposed, and r²SCAN+rVV10, optB88-vdW and RPBE are single points on those structures. optB88-vdW is close kin to rev-vdW-DF2, so their agreement shows little, and RPBE has no dispersion, so it binds large fragments too weakly. A star marks what is adsorbed. Each fragment is alone in its cell on a clean face, where a film that grows is crowded and rough. Energies are electronic, with no zero-point energy unless they say so. Against 9 binding energies of H, O and small molecules on Ru, Rh and Ir, derived from measurements, the mean absolute error was 0.33 eV (29% of the mean size) in rev-vdW-DF2, 0.49 (43%) in r²SCAN+rVV10, 0.33 (29%) in optB88-vdW and 0.29 (25%) in RPBE. In rev-vdW-DF2, all of them were too strong. RPBE's error is mostly that of NH₃ and two alkanes, which it binds too weakly or not at all. In rev-vdW-DF2, 7 differences between them of over 0.2 eV (0.61 on average) were 25% off, and 100% had the right sign. So rev-vdW-DF2 missed our pass mark (0.2 eV and 25%, with differences under 50% off and 85% right in sign). Trends between faces are barely tested. No measured case had a halogen, a precursor or a large ligand, or was on Mo or a compound. In all 26 whole reactions that were checked against tabulated enthalpies (of metal halides, carbonyls and RuO₄), all four methods put the way from the gaseous precursor to the film too far uphill, by a mean 1.6 to 1.9 eV a molecule (47% to 57% of the mean size). Their spread doesn't show this error, and how it's shared among the steps is unknown."], "members": [{"member": "Al₃Sc(111)", "rev-vdW-DF2": -1.84, "r²SCAN+rVV10": -2.25, "optB88-vdW": -1.82, "RPBE": -1.23}, {"member": "D0₂₃-ZrAl₃(110)", "rev-vdW-DF2": -1.91, "r²SCAN+rVV10": -2.24, "optB88-vdW": -1.84, "RPBE": -1.17}], "agreement": {"margin": 0.05, "all methods but RPBE": {"on_each_member's_sign": {"agree": 2, "disagree": 0}, "on_each_pair's_order": {"agree": 0, "disagree": 0, "too_close_to_tell": 1}}, "all methods": {"on_each_member's_sign": {"agree": 2, "disagree": 0}, "on_each_pair's_order": {"agree": 0, "disagree": 1}}, "r²SCAN+rVV10 against rev-vdW-DF2": {"on_each_member's_sign": {"agree": 2, "disagree": 0}, "on_each_pair's_order": {"agree": 0, "disagree": 0, "too_close_to_tell": 1}, "mean_difference": -0.37, "mean_absolute_difference_as_percent_of_the_mean_size": 19.7, "mean_absolute_difference_in_changes_between_members_as_percent_of_their_mean_size": 114.3}, "optB88-vdW against rev-vdW-DF2": {"on_each_member's_sign": {"agree": 2, "disagree": 0}, "on_each_pair's_order": {"agree": 0, "disagree": 0, "too_close_to_tell": 1}, "mean_difference": 0.045, "mean_absolute_difference_as_percent_of_the_mean_size": 2.4, "mean_absolute_difference_in_changes_between_members_as_percent_of_their_mean_size": 71.4}, "RPBE against rev-vdW-DF2": {"on_each_member's_sign": {"agree": 2, "disagree": 0}, "on_each_pair's_order": {"agree": 0, "disagree": 1}, "mean_difference": 0.675, "mean_absolute_difference_as_percent_of_the_mean_size": 36.0, "mean_absolute_difference_in_changes_between_members_as_percent_of_their_mean_size": 185.7}}}]}